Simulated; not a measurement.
{"material": "TiAl₃ on H-terminated diamond(110)", "family": "contacts to diamond", "design": {"semiconductor": "diamond", "face": "(110)", "contact": "TiAl3", "termination": "H"}, "name": "TiAl₃ on H-terminated diamond(110)", "semiconductor": "diamond", "semiconductor_face": "(110)", "contact": "TiAl3", "contact_structure": "D0₂₂", "contact_space_group": "I4/mmm", "spin": "none, so any magnetic order is left out", "terminating_element": "H", "segregated_element": null, "method": "Periodic cells of alternating semiconductor and contact, each with two interfaces and its own orientation of the contact, which takes the strain. The learned potential PET-MAD chose each cell's endings and arrangement. Our DFT code then relaxed all but the semiconductor's middle in r²SCAN (PAW, 480 eV). A barrier joins r²SCAN's Fermi level to the bulk's HSE06 band edges through the electrostatic potential in that middle, with spin–orbit coupling in the valence edge. It and the interface energy are means of the cell's two interfaces. The interface energy is against the bulk semiconductor and the strained contact, whose strain energy is the learned potential's, at the chemical potentials given, which are in the middle of any range that is left free, and against the pure element for any added atoms. That with no reservoir has each cell at the potentials that favour it least, of those that the two crystals allow. A relaxation has settled once its forces are under 0.12 eV/Å and the next step promises under 0.03 eV, or once they are under 0.35 eV/Å and two steps have gained under 0.03 eV.", "check_against_measurements": {"summary": "This method failed its comparison with measurements on such contacts. Against published hole barriers of 38 contacts on bare or terminated diamond, it was 0.62 eV off (root mean square), and 0.31 eV too high on average. The difference between two contacts or terminations was 0.66 eV off, which ties with the 0.67 eV of predicting none. Compounds and interface energies are unchecked. That comparison came before terminated faces were made to keep their order, and a rerun of most of those cases was no better. The calculated gap is 5.30 eV, against a measured 5.47 (as quoted by Baumann and Nemanich, Journal of Applied Physics 83, 2072, 1998). So these values are this method's, and aren't known to be a real contact's.", "properties": {}}, "notes": ["every interface is clean and at 0 K; the search lets the outer 3 to 4 Å of each crystal mix, which for a reactive metal can take up most or all of the contact, as that may be only 11 Å thick", "the search is short and can miss the lowest arrangement, and the barriers have no image lowering or band bending", "the k-mesh is shifted to leave out the zone's centre, so states at a band's very edge aren't sampled; a negative barrier means that the Fermi level lies in the band, and its size is rough", "VASP supplied the band edges' small steps from the k-mesh to the true extrema, and the spin–orbit shift", "each face has one terminating atom for each of its outer atoms, and the search favoured arrangements that keep that layer on it under the contact"], "caution": "Some of these results are doubtful; see the notes after them.", "electron_barrier_eV": 4.85, "hole_barrier_eV": 0.44, "hse06_band_gap_eV": 5.3, "interface_energy_J_per_m2": 0.84, "interface_energy_with_no_reservoir_J_per_m2": 0.97, "values_are": "means over the cells", "cells_without_a_result": 0, "barrier_standard_error_eV": 0.08, "barrier_standard_error_is": "from the 0.14 eV by which such a contact's cells usually scatter", "chemical_potentials_against_the_elements_eV": {"C": 0.0, "Ti": -0.87, "Al": -0.29}, "cells": [{"contact_face": "(112)", "contact_strains_percent": [-0.6, -1.2], "area_angstrom2": 53.8, "formula": "C192H24Al36Ti12", "electron_barrier_eV": 4.84, "hole_barrier_eV": 0.46, "interface_energy_J_per_m2": 0.71, "k_mesh": [6, 4, 1], "largest_force_eV_per_angstrom": 0.145, "relaxation_settled": true, "thickest_mixed_layer_angstrom": 0.0, "contact_atoms": 48, "contact_atoms_over_3.6_angstrom_from_the_semiconductors": 48, "structure_from_the_learned_potential": {"lattice_angstrom": [[5.035, 0.0, 0.0], [0.0, 10.682, 0.0], [-0.445, 4.857, 38.732]], "species": ["Al", "Al", "Al", "Al", "Al", "Al", "Ti", "Ti", "Ti", "Ti", "Al", "Al", "Al", "Al", "Al", "Al", "H", "H", "H", "H", "H", "H", "H", "H", "H", "H", "H", "H", "C", "C", "C", "C", "C", "C", "C", "C", "C", "C", "C", "C", "C", "C", "C", "C", "C", "C", "C", "C", "C", "C", "C", "C", "C", "C", "C", "C", "C", "C", "C", "C", "C", "C", "C", "C", "C", "C", "C", "C", "C", "C", "C", "C", "C", "C", "C", "C", "C", "C", "C", "C", "C", "C", "C", "C", "C", "C", "C", "C", "C", "C", "C", "C", "C", "C", "C", "C", "C", "C", "C", "C", "C", "C", "C", "C", "C", "C", "C", "C", "C", "C", "C", "C", "C", "C", "C", "C", "C", "C", "C", "C", "C", "C", "C", "C", "C", "C", "C", "C", "C", "C", "C", "C", "C", "C", "C", "C", "C", "C", "C", "C", "C", "C", "C", "C", "C", "C", "C", "C", "C", "C", "C", "C", "C", "C", "C", "C", "C", "C", "C", "C", "C", "C", "C", "C", "C", "C", "C", "C", "C", "C", "C", "C", "C", "C", "C", "C", "C", "C", "C", "C", "C", "C", "C", "C", "C", "C", "C", "C", "C", "C", "C", "C", "C", "C", "C", "C", "C", "C", "C", "C", "C", "C", "C", "C", "C", "C", "C", "C", "C", "C", "C", "C", "C", "C", "C", "C", "C", "C", "C", "C", "H", "H", "H", "H", "H", "H", "H", "H", "H", "H", "H", "H", "Al", "Al", "Al", "Al", "Al", "Al", "Ti", "Ti", "Ti", "Ti", "Al", "Al", "Al", "Al", "Al", "Al", "Al", "Al", "Al", "Al", "Al", "Al", "Ti", "Ti", "Al", "Al", "Al", "Al", "Al", "Al", "Ti", "Ti"], "cartesian_positions_angstrom": [[4.884, 3.808, -15.958], [4.885, 9.15, -15.955], [2.388, 7.812, -15.907], [2.386, 2.471, -15.907], [2.388, 10.485, -15.906], [2.386, 5.144, -15.91], [4.916, 1.139, -15.875], [4.916, 6.478, -15.877], [1.27, 3.812, -13.693], [1.271, 9.15, -13.68], [3.834, 10.454, -13.612], [3.837, 7.85, -13.617], [3.835, 5.115, -13.624], [3.832, 2.51, -13.615], [1.408, 1.142, -13.549], [1.414, 6.48, -13.549], [3.77, 1.201, -10.328], [1.253, 1.2, -10.32], [1.266, 4.774, -10.322], [2.52, 3.244, -10.324], [5.035, 3.248, -10.319], [5.04, 10.372, -10.324], [1.26, 8.336, -10.335], [2.529, 10.37, -10.328], [-0.004, 6.81, -10.331], [3.779, 8.325, -10.328], [2.509, 6.802, -10.334], [3.782, 4.775, -10.329], [3.771, 1.797, -9.411], [1.253, 1.797, -9.405], [2.523, 9.774, -9.411], [5.041, 9.774, -9.409], [2.512, 2.649, -9.407], [3.776, 5.361, -9.407], [1.259, 5.366, -9.402], [-0.006, 2.649, -9.405], [1.264, 8.922, -9.41], [2.52, 6.216, -9.412], [3.782, 8.922, -9.412], [5.032, 6.216, -9.413], [5.03, 3.562, -8.176], [3.776, 0.888, -8.18], [1.259, 8.006, -8.183], [2.518, 3.561, -8.178], [5.036, 7.121, -8.178], [1.258, 0.884, -8.178], [2.521, 7.124, -8.178], [3.781, 8.01, -8.181], [5.034, 0.0, -8.177], [2.518, 0.001, -8.179], [3.774, 4.448, -8.18], [1.256, 4.445, -8.174], [0.0, 2.668, -6.918], [2.513, 2.668, -6.918], [5.035, 6.233, -6.916], [3.774, 1.78, -6.921], [3.778, 8.9, -6.919], [1.256, 1.777, -6.919], [1.261, 8.898, -6.924], [5.037, 9.79, -6.918], [2.518, 6.234, -6.918], [3.776, 5.34, -6.923], [1.259, 5.343, -6.918], [2.52, 9.791, -6.92], [1.26, 8.011, -5.663], [-0.0, 3.562, -5.662], [3.775, 4.453, -5.663], [2.514, 3.562, -5.663], [1.259, 0.891, -5.663], [5.034, 7.122, -5.66], [3.778, 8.015, -5.661], [3.776, 0.89, -5.662], [2.516, -0.002, -5.662], [1.257, 4.453, -5.663], [2.522, 7.122, -5.66], [0.002, -0.002, -5.66], [1.26, 8.9, -4.404], [3.776, 5.34, -4.404], [2.518, 6.23, -4.405], [5.035, 6.228, -4.405], [3.779, 8.904, -4.405], [0.001, 2.669, -4.405], [2.515, 2.671, -4.406], [3.775, 1.784, -4.404], [1.259, 1.78, -4.406], [2.518, 9.789, -4.405], [5.038, 9.79, -4.403], [1.26, 5.342, -4.405], [0.0, 7.121, -3.147], [3.777, 4.451, -3.147], [0.0, 0.0, -3.147], [3.777, 8.011, -3.147], [0.0, 3.561, -3.147], [3.777, 0.89, -3.147], [2.518, 7.121, -3.147], [1.259, 4.451, -3.147], [2.518, 0.0, -3.147], [1.259, 8.011, -3.147], [2.518, 3.561, -3.147], [1.259, 0.89, -3.147], [1.259, 8.902, -1.888], [0.0, 6.231, -1.888], [1.259, 1.78, -1.888], [0.0, 9.792, -1.888], [1.259, 5.341, -1.888], [0.0, 2.67, -1.888], [3.777, 8.902, -1.888], [2.518, 6.231, -1.888], [3.777, 1.78, -1.888], [2.518, 9.792, -1.888], [3.777, 5.341, -1.888], [2.518, 2.67, -1.888], [2.518, 0.0, -0.629], [1.259, 8.011, -0.629], [2.518, 3.561, -0.629], [1.259, 0.89, -0.629], [2.518, 7.121, -0.629], [1.259, 4.451, -0.629], [0.0, 0.0, -0.629], [3.777, 8.011, -0.629], [0.0, 3.561, -0.629], [3.777, 0.89, -0.629], [0.0, 7.121, -0.629], [3.777, 4.451, -0.629], [3.777, 1.78, 0.629], [2.518, 9.792, 0.629], [3.777, 5.341, 0.629], [2.518, 2.67, 0.629], [3.777, 8.902, 0.629], [2.518, 6.231, 0.629], [1.259, 1.78, 0.629], [0.0, 9.792, 0.629], [1.259, 5.341, 0.629], [0.0, 2.67, 0.629], [1.259, 8.902, 0.629], [0.0, 6.231, 0.629], [0.0, 3.561, 1.888], [3.777, 0.89, 1.888], [0.0, 7.121, 1.888], [3.777, 4.451, 1.888], [0.0, 0.0, 1.888], [3.777, 8.011, 1.888], [2.518, 3.561, 1.888], [1.259, 0.89, 1.888], [2.518, 7.121, 1.888], [1.259, 4.451, 1.888], [2.518, 0.0, 1.888], [1.259, 8.011, 1.888], [1.259, 5.341, 3.147], [0.0, 2.67, 3.147], [1.259, 8.902, 3.147], [0.0, 6.231, 3.147], [1.259, 1.78, 3.147], [0.0, 9.792, 3.147], [3.777, 5.341, 3.147], [2.518, 2.67, 3.147], [3.777, 8.902, 3.147], [2.518, 6.231, 3.147], [3.777, 1.78, 3.147], [2.518, 9.792, 3.147], [5.036, 0.002, 4.405], [2.516, 7.124, 4.403], [1.258, 4.452, 4.406], [0.0, 7.12, 4.408], [1.258, 8.012, 4.406], [3.775, 4.451, 4.405], [1.26, 0.889, 4.405], [2.519, 0.002, 4.404], [-0.002, 3.563, 4.408], [3.777, 0.89, 4.404], [3.777, 8.011, 4.409], [2.517, 3.564, 4.403], [3.773, 5.338, 5.662], [-0.001, 9.794, 5.661], [2.525, 2.675, 5.662], [2.517, 6.234, 5.66], [1.267, 1.78, 5.661], [1.257, 8.904, 5.662], [5.041, 2.669, 5.665], [1.258, 5.342, 5.662], [-0.004, 6.229, 5.666], [3.774, 8.906, 5.663], [2.515, 9.797, 5.662], [3.781, 1.778, 5.662], [2.519, 3.56, 6.922], [5.037, 3.562, 6.92], [3.771, 8.01, 6.915], [1.261, 4.45, 6.917], [3.778, 4.448, 6.918], [3.778, 0.889, 6.918], [1.26, 0.89, 6.918], [0.001, 10.682, 6.918], [-0.004, 7.122, 6.921], [2.51, 7.12, 6.92], [1.254, 8.015, 6.919], [2.518, 10.683, 6.921], [-0.006, 2.666, 8.177], [3.779, 8.902, 8.176], [2.515, 2.667, 8.179], [1.258, 5.342, 8.176], [3.776, 5.342, 8.177], [-0.0, 6.229, 8.179], [3.772, 1.779, 8.181], [5.038, 9.789, 8.176], [1.264, 8.907, 8.178], [2.523, 9.791, 8.178], [1.255, 1.783, 8.178], [2.517, 6.229, 8.18], [2.515, 3.581, 9.406], [-0.003, 3.577, 9.406], [3.779, 0.866, 9.41], [0.001, 7.143, 9.406], [2.522, 7.146, 9.406], [1.261, 0.868, 9.405], [3.775, 4.432, 9.409], [1.255, 4.428, 9.403], [3.78, 7.997, 9.411], [1.26, 7.994, 9.406], [2.52, 0.018, 9.408], [0.003, 0.017, 9.407], [2.522, 2.986, 10.322], [-0.006, 2.981, 10.322], [1.259, 1.463, 10.321], [2.527, 6.553, 10.324], [3.781, 8.596, 10.325], [1.26, 5.023, 10.319], [1.265, 8.586, 10.325], [0.001, 6.552, 10.326], [2.523, 10.103, 10.323], [3.777, 5.03, 10.326], [0.009, 10.106, 10.324], [3.78, 1.462, 10.329], [3.64, 3.33, 13.585], [3.646, 8.668, 13.587], [1.221, 4.695, 13.65], [1.22, 10.037, 13.637], [1.222, 7.302, 13.645], [1.217, 1.963, 13.646], [3.788, 0.661, 13.708], [3.792, 5.998, 13.72], [0.143, 3.327, 15.91], [0.144, 8.667, 15.91], [2.67, 4.66, 15.935], [2.667, 10.002, 15.929], [2.672, 7.332, 15.933], [2.67, 1.991, 15.933], [0.184, 0.656, 15.978], [0.184, 5.997, 15.982], [1.579, 3.324, 18.214], [1.58, 8.666, 18.213], [4.106, 4.661, 18.23], [4.106, 10.002, 18.227], [4.105, 1.99, 18.23], [4.105, 7.332, 18.23], [1.6, 0.655, 18.266], [1.601, 5.996, 18.267], [3.045, 0.655, 20.543], [3.044, 5.996, 20.545], [0.506, 1.99, 20.527], [0.506, 7.331, 20.527], [0.505, 10.001, 20.526], [0.506, 4.66, 20.529], [3.013, 8.667, 20.495], [3.014, 3.326, 20.495]]}, "structure_relaxed_in_r2scan": {"lattice_angstrom": [[5.035, 0.0, 0.0], [0.0, 10.682, 0.0], [-0.451, 4.86, 38.7]], "species": ["Al", "Al", "Al", "Al", "Al", "Al", "Ti", "Ti", "Ti", "Ti", "Al", "Al", "Al", "Al", "Al", "Al", "H", "H", "H", "H", "H", "H", "H", "H", "H", "H", "H", "H", "C", "C", "C", "C", "C", "C", "C", "C", "C", "C", "C", "C", "C", "C", "C", "C", "C", "C", "C", "C", "C", "C", "C", "C", "C", "C", "C", "C", "C", "C", "C", "C", "C", "C", "C", "C", "C", "C", "C", "C", "C", "C", "C", "C", "C", "C", "C", "C", "C", "C", "C", "C", "C", "C", "C", "C", "C", "C", "C", "C", "C", "C", "C", "C", "C", "C", "C", "C", "C", "C", "C", "C", "C", "C", "C", "C", "C", "C", "C", "C", "C", "C", "C", "C", "C", "C", "C", "C", "C", "C", "C", "C", "C", "C", "C", "C", "C", "C", "C", "C", "C", "C", "C", "C", "C", "C", "C", "C", "C", "C", "C", "C", "C", "C", "C", "C", "C", "C", "C", "C", "C", "C", "C", "C", "C", "C", "C", "C", "C", "C", "C", "C", "C", "C", "C", "C", "C", "C", "C", "C", "C", "C", "C", "C", "C", "C", "C", "C", "C", "C", "C", "C", "C", "C", "C", "C", "C", "C", "C", "C", "C", "C", "C", "C", "C", "C", "C", "C", "C", "C", "C", "C", "C", "C", "C", "C", "C", "C", "C", "C", "C", "C", "C", "C", "C", "C", "C", "C", "C", "C", "C", "C", "H", "H", "H", "H", "H", "H", "H", "H", "H", "H", "H", "H", "Al", "Al", "Al", "Al", "Al", "Al", "Ti", "Ti", "Ti", "Ti", "Al", "Al", "Al", "Al", "Al", "Al", "Al", "Al", "Al", "Al", "Al", "Al", "Ti", "Ti", "Al", "Al", "Al", "Al", "Al", "Al", "Ti", "Ti"], "cartesian_positions_angstrom": [[4.874, 3.809, -15.938], [4.875, 9.15, -15.936], [2.383, 7.814, -15.889], [2.382, 2.474, -15.89], [2.383, 10.486, -15.889], [2.382, 5.145, -15.891], [4.914, 1.139, -15.848], [4.914, 6.479, -15.848], [1.274, 3.81, -13.697], [1.274, 9.15, -13.693], [3.836, 10.442, -13.6], [3.836, 7.858, -13.6], [3.835, 5.101, -13.599], [3.835, 2.517, -13.6], [1.418, 1.139, -13.482], [1.418, 6.48, -13.482], [3.779, 1.207, -10.335], [1.261, 1.207, -10.332], [1.258, 4.768, -10.336], [2.523, 3.246, -10.333], [5.034, 3.247, -10.331], [5.033, 10.366, -10.332], [1.259, 8.329, -10.336], [2.521, 10.367, -10.331], [0.006, 6.806, -10.335], [3.779, 8.326, -10.329], [2.517, 6.8, -10.333], [3.778, 4.769, -10.336], [3.779, 1.8, -9.416], [1.262, 1.799, -9.413], [2.519, 9.774, -9.413], [5.036, 9.774, -9.414], [2.52, 2.653, -9.415], [3.779, 5.358, -9.415], [1.26, 5.36, -9.416], [0.002, 2.652, -9.414], [1.26, 8.921, -9.416], [2.521, 6.211, -9.414], [3.778, 8.92, -9.412], [5.036, 6.214, -9.416], [5.037, 3.564, -8.184], [3.779, 0.889, -8.185], [1.259, 8.01, -8.186], [2.521, 3.563, -8.184], [5.036, 7.127, -8.186], [1.26, 0.889, -8.182], [2.518, 7.125, -8.184], [3.777, 8.009, -8.181], [5.037, 0.004, -8.182], [2.519, 0.005, -8.183], [3.779, 4.448, -8.185], [1.261, 4.448, -8.185], [0.003, 2.672, -6.924], [2.52, 2.672, -6.922], [5.036, 6.232, -6.926], [3.779, 1.78, -6.923], [3.778, 8.901, -6.921], [1.261, 1.781, -6.921], [1.26, 8.901, -6.924], [5.036, 9.792, -6.922], [2.518, 6.23, -6.925], [3.778, 5.34, -6.925], [1.259, 5.34, -6.924], [2.519, 9.792, -6.922], [1.26, 8.011, -5.665], [0.001, 3.561, -5.665], [3.777, 4.451, -5.665], [2.518, 3.56, -5.663], [1.26, 0.891, -5.664], [5.035, 7.12, -5.666], [3.776, 8.011, -5.665], [3.778, 0.889, -5.665], [2.517, 0.0, -5.664], [1.26, 4.451, -5.666], [2.519, 7.119, -5.666], [0.003, -0.001, -5.664], [1.259, 8.901, -4.406], [3.778, 5.34, -4.406], [2.519, 6.231, -4.406], [5.036, 6.231, -4.406], [3.777, 8.901, -4.407], [0.002, 2.671, -4.406], [2.519, 2.67, -4.406], [3.778, 1.781, -4.406], [1.26, 1.78, -4.406], [2.518, 9.791, -4.407], [5.035, 9.792, -4.406], [1.26, 5.34, -4.407], [0.0, 7.121, -3.147], [3.777, 4.451, -3.147], [0.0, 0.0, -3.147], [3.777, 8.011, -3.147], [0.0, 3.561, -3.147], [3.777, 0.89, -3.147], [2.518, 7.121, -3.147], [1.259, 4.451, -3.147], [2.518, 0.0, -3.147], [1.259, 8.011, -3.147], [2.518, 3.561, -3.147], [1.259, 0.89, -3.147], [1.259, 8.902, -1.888], [0.0, 6.231, -1.888], [1.259, 1.78, -1.888], [0.0, 9.792, -1.888], [1.259, 5.341, -1.888], [0.0, 2.67, -1.888], [3.777, 8.902, -1.888], [2.518, 6.231, -1.888], [3.777, 1.78, -1.888], [2.518, 9.792, -1.888], [3.777, 5.341, -1.888], [2.518, 2.67, -1.888], [2.518, 0.0, -0.629], [1.259, 8.011, -0.629], [2.518, 3.561, -0.629], [1.259, 0.89, -0.629], [2.518, 7.121, -0.629], [1.259, 4.451, -0.629], [0.0, 0.0, -0.629], [3.777, 8.011, -0.629], [0.0, 3.561, -0.629], [3.777, 0.89, -0.629], [0.0, 7.121, -0.629], [3.777, 4.451, -0.629], [3.777, 1.78, 0.629], [2.518, 9.792, 0.629], [3.777, 5.341, 0.629], [2.518, 2.67, 0.629], [3.777, 8.902, 0.629], [2.518, 6.231, 0.629], [1.259, 1.78, 0.629], [0.0, 9.792, 0.629], [1.259, 5.341, 0.629], [0.0, 2.67, 0.629], [1.259, 8.902, 0.629], [0.0, 6.231, 0.629], [0.0, 3.561, 1.888], [3.777, 0.89, 1.888], [0.0, 7.121, 1.888], [3.777, 4.451, 1.888], [0.0, 0.0, 1.888], [3.777, 8.011, 1.888], [2.518, 3.561, 1.888], [1.259, 0.89, 1.888], [2.518, 7.121, 1.888], [1.259, 4.451, 1.888], [2.518, 0.0, 1.888], [1.259, 8.011, 1.888], [1.259, 5.341, 3.147], [0.0, 2.67, 3.147], [1.259, 8.902, 3.147], [0.0, 6.231, 3.147], [1.259, 1.78, 3.147], [0.0, 9.792, 3.147], [3.777, 5.341, 3.147], [2.518, 2.67, 3.147], [3.777, 8.902, 3.147], [2.518, 6.231, 3.147], [3.777, 1.78, 3.147], [2.518, 9.792, 3.147], [5.032, -0.002, 4.408], [2.515, 7.121, 4.406], [1.259, 4.45, 4.406], [-0.001, 7.122, 4.406], [1.257, 8.012, 4.407], [3.777, 4.452, 4.407], [1.256, 0.889, 4.406], [2.517, 0.0, 4.407], [-0.0, 3.56, 4.407], [3.776, 0.892, 4.407], [3.775, 8.011, 4.407], [2.518, 3.561, 4.407], [3.776, 5.343, 5.665], [-0.002, 9.791, 5.667], [2.515, 2.669, 5.664], [2.516, 6.232, 5.666], [1.256, 1.78, 5.664], [1.257, 8.9, 5.666], [5.033, 2.67, 5.665], [1.258, 5.339, 5.665], [0.0, 6.233, 5.665], [3.775, 8.898, 5.667], [2.516, 9.791, 5.666], [3.774, 1.78, 5.666], [2.514, 3.558, 6.923], [5.03, 3.562, 6.923], [3.775, 8.01, 6.926], [1.256, 4.452, 6.926], [3.771, 4.452, 6.921], [3.771, 0.889, 6.923], [1.256, 0.892, 6.924], [-0.004, 10.683, 6.924], [0.0, 7.122, 6.923], [2.516, 7.12, 6.925], [1.259, 8.013, 6.926], [2.513, 10.679, 6.927], [-0.002, 2.669, 8.184], [3.774, 8.906, 8.184], [2.517, 2.668, 8.185], [1.258, 5.343, 8.187], [3.776, 5.344, 8.184], [0.0, 6.228, 8.182], [3.776, 1.783, 8.184], [5.033, 9.791, 8.185], [1.256, 8.906, 8.187], [2.515, 9.789, 8.189], [1.257, 1.783, 8.186], [2.516, 6.228, 8.186], [2.517, 3.576, 9.418], [-0.003, 3.577, 9.418], [3.774, 0.874, 9.417], [-0.004, 7.137, 9.414], [2.513, 7.139, 9.417], [1.254, 0.875, 9.42], [3.774, 4.43, 9.413], [1.257, 4.429, 9.415], [3.772, 7.992, 9.413], [1.253, 7.992, 9.415], [2.513, 0.022, 9.417], [-0.003, 0.021, 9.416], [2.515, 2.984, 10.336], [-0.002, 2.985, 10.336], [1.252, 1.466, 10.338], [2.511, 6.547, 10.335], [3.77, 8.588, 10.33], [1.257, 5.022, 10.333], [1.254, 8.584, 10.334], [-0.005, 6.548, 10.334], [2.51, 10.11, 10.334], [3.774, 5.024, 10.331], [-0.002, 10.112, 10.336], [3.775, 1.468, 10.336], [3.646, 3.329, 13.498], [3.646, 8.67, 13.498], [1.228, 4.707, 13.617], [1.226, 10.048, 13.617], [1.228, 7.291, 13.617], [1.226, 1.951, 13.617], [3.789, 0.659, 13.711], [3.79, 5.999, 13.716], [0.15, 3.329, 15.867], [0.15, 8.669, 15.867], [2.681, 4.663, 15.909], [2.681, 10.004, 15.907], [2.681, 7.335, 15.909], [2.681, 1.994, 15.908], [0.189, 0.658, 15.954], [0.19, 5.999, 15.957], [1.584, 3.329, 18.195], [1.584, 8.67, 18.194], [4.107, 4.671, 18.213], [4.107, 10.012, 18.211], [4.107, 1.986, 18.212], [4.107, 7.328, 18.212], [1.595, 0.658, 18.239], [1.596, 5.999, 18.24], [3.028, 0.658, 20.524], [3.029, 5.999, 20.525], [0.505, 2.0, 20.507], [0.505, 7.341, 20.507], [0.505, 9.998, 20.506], [0.506, 4.657, 20.508], [3.016, 8.67, 20.479], [3.017, 3.329, 20.481]]}}, {"contact_face": "(101)", "contact_strains_percent": [2.6, -2.5], "area_angstrom2": 35.9, "formula": "C112H16Al26Ti8", "electron_barrier_eV": 4.88, "hole_barrier_eV": 0.41, "interface_energy_J_per_m2": 0.87, "rough_electron_barriers_at_the_semiconductors_upper_and_lower_faces_from_the_field_in_its_middle_eV": [4.8, 4.97], "k_mesh": [6, 4, 1], "largest_force_eV_per_angstrom": 0.166, "relaxation_settled": true, "thickest_mixed_layer_angstrom": 0.0, "contact_atoms": 34, "contact_atoms_over_3.6_angstrom_from_the_semiconductors": 34, "structure_from_the_learned_potential": {"lattice_angstrom": [[-5.035, 0.0, 0.0], [-2.518, -7.121, 0.0], [0.289, 0.538, 37.779]], "species": ["Al", "Al", "Ti", "Ti", "Al", "Al", "Al", "Al", "H", "H", "H", "H", "H", "H", "H", "H", "C", "C", "C", "C", "C", "C", "C", "C", "C", "C", "C", "C", "C", "C", "C", "C", "C", "C", "C", "C", "C", "C", "C", "C", "C", "C", "C", "C", "C", "C", "C", "C", "C", "C", "C", "C", "C", "C", "C", "C", "C", "C", "C", "C", "C", "C", "C", "C", "C", "C", "C", "C", "C", "C", "C", "C", "C", "C", "C", "C", "C", "C", "C", "C", "C", "C", "C", "C", "C", "C", "C", "C", "C", "C", "C", "C", "C", "C", "C", "C", "C", "C", "C", "C", "C", "C", "C", "C", "C", "C", "C", "C", "C", "C", "C", "C", "C", "C", "C", "C", "C", "C", "C", "C", "C", "C", "C", "C", "C", "C", "C", "C", "H", "H", "H", "H", "H", "H", "H", "H", "Al", "Al", "Al", "Al", "Ti", "Ti", "Al", "Al", "Al", "Al", "Al", "Al", "Ti", "Ti", "Al", "Al", "Al", "Al", "Al", "Al", "Ti", "Ti", "Al", "Al", "Al", "Al"], "cartesian_positions_angstrom": [[-6.183, -5.924, -13.331], [-4.925, -2.361, -13.33], [-2.352, -3.396, -12.393], [-3.613, -6.954, -12.394], [-4.731, -4.434, -11.554], [-3.467, -0.882, -11.556], [-1.905, -5.617, -10.813], [-0.651, -2.046, -10.807], [-3.786, -5.928, -7.802], [-5.054, -3.872, -7.813], [-2.523, -0.313, -7.813], [-3.791, -2.363, -7.813], [-5.047, -0.31, -7.813], [-2.523, -3.868, -7.808], [-6.309, -5.928, -7.801], [-1.269, -2.366, -7.802], [-3.789, -5.323, -6.892], [-2.532, -4.466, -6.893], [-6.308, -5.32, -6.892], [-5.048, -4.467, -6.896], [-5.045, -0.906, -6.897], [-2.529, -0.909, -6.896], [-1.268, -1.762, -6.89], [-3.789, -1.766, -6.897], [-2.525, -3.558, -5.662], [-6.302, -6.233, -5.667], [-5.044, -3.562, -5.665], [-3.785, -6.233, -5.663], [-5.044, -7.118, -5.667], [-2.526, -7.116, -5.67], [-3.786, -2.675, -5.663], [-1.266, -2.676, -5.663], [-3.784, -1.781, -4.405], [-6.299, -5.34, -4.409], [-2.525, -0.887, -4.409], [-3.785, -5.34, -4.404], [-2.526, -4.453, -4.405], [-5.041, -4.449, -4.403], [-5.04, -0.884, -4.41], [-1.264, -1.78, -4.407], [-5.036, -3.561, -3.147], [-6.294, -6.231, -3.147], [-2.518, -3.561, -3.147], [-3.777, -6.231, -3.147], [-2.518, 0.0, -3.147], [-3.777, -2.67, -3.147], [0.0, 0.0, -3.147], [-1.259, -2.67, -3.147], [-3.777, -1.78, -1.888], [-5.036, -4.451, -1.888], [-1.259, -1.78, -1.888], [-2.518, -4.451, -1.888], [-3.777, -5.341, -1.888], [-2.518, -0.89, -1.888], [-6.294, -5.341, -1.888], [-5.036, -0.89, -1.888], [-2.518, 0.0, -0.629], [-3.777, -2.67, -0.629], [0.0, 0.0, -0.629], [-1.259, -2.67, -0.629], [-2.518, -3.561, -0.629], [-3.777, -6.231, -0.629], [-5.036, -3.561, -0.629], [-6.294, -6.231, -0.629], [-3.777, -5.341, 0.629], [-2.518, -0.89, 0.629], [-6.294, -5.341, 0.629], [-5.036, -0.89, 0.629], [-1.259, -1.78, 0.629], [-2.518, -4.451, 0.629], [-3.777, -1.78, 0.629], [-5.036, -4.451, 0.629], [-2.518, -3.561, 1.888], [-3.777, -6.231, 1.888], [-5.036, -3.561, 1.888], [-6.294, -6.231, 1.888], [0.0, 0.0, 1.888], [-1.259, -2.67, 1.888], [-2.518, 0.0, 1.888], [-3.777, -2.67, 1.888], [-1.259, -1.78, 3.147], [-2.518, -4.451, 3.147], [-3.777, -1.78, 3.147], [-5.036, -4.451, 3.147], [-6.294, -5.341, 3.147], [-5.036, -0.89, 3.147], [-3.777, -5.341, 3.147], [-2.518, -0.89, 3.147], [-5.03, -7.122, 4.404], [-5.033, -3.559, 4.405], [-3.775, -2.668, 4.404], [-1.257, -2.669, 4.407], [-6.289, -6.23, 4.406], [-2.513, -7.12, 4.405], [-2.517, -3.557, 4.404], [-3.773, -6.229, 4.404], [-5.031, -4.447, 5.664], [-2.51, -0.889, 5.663], [-3.767, -1.783, 5.664], [-1.252, -1.782, 5.664], [-6.29, -5.339, 5.662], [-2.514, -4.446, 5.662], [-3.772, -5.341, 5.662], [-5.027, -0.89, 5.664], [-5.027, -3.56, 6.922], [-3.769, -2.67, 6.92], [-2.512, -3.56, 6.921], [-3.771, -6.228, 6.921], [-6.288, -6.228, 6.921], [-5.029, -7.12, 6.92], [-1.252, -2.67, 6.922], [-5.03, 0.001, 6.923], [-5.025, -4.455, 8.178], [-3.764, -5.332, 8.179], [-6.283, -5.335, 8.181], [-3.769, -1.777, 8.177], [-1.251, -1.778, 8.183], [-2.504, -4.451, 8.18], [-2.51, -0.892, 8.179], [-5.028, -0.894, 8.182], [-5.026, -3.539, 9.402], [-3.767, -2.69, 9.403], [-3.765, -6.25, 9.402], [-6.282, -6.249, 9.408], [-2.508, -3.542, 9.412], [-1.25, -2.692, 9.41], [-5.024, -7.099, 9.406], [-7.54, -7.099, 9.408], [-3.765, -2.088, 10.316], [-5.02, -4.133, 10.319], [-2.502, -0.574, 10.323], [-1.25, -2.094, 10.325], [-3.762, -5.645, 10.312], [-6.274, -5.653, 10.323], [-2.504, -4.14, 10.328], [-5.019, -0.577, 10.323], [-4.423, -6.004, 13.251], [-3.174, -2.433, 13.25], [-5.389, -3.608, 13.981], [-4.135, -0.04, 13.984], [-1.463, -1.096, 14.827], [-2.724, -4.652, 14.826], [-5.196, -5.684, 15.761], [-3.937, -2.122, 15.761], [-2.624, -6.73, 16.602], [-1.363, -3.171, 16.602], [-2.562, -0.654, 17.478], [-3.821, -4.215, 17.478], [-5.021, -1.684, 18.354], [-6.28, -5.245, 18.354], [-3.704, -6.27, 19.231], [-2.446, -2.71, 19.23], [-3.649, -0.199, 20.102], [-4.908, -3.759, 20.102], [-1.087, -1.239, 20.974], [-2.346, -4.799, 20.974], [-3.543, -2.267, 21.855], [-4.802, -5.828, 21.855], [-7.265, -6.855, 22.727], [-6.005, -3.294, 22.727], [-2.16, -0.787, 23.604], [-3.419, -4.346, 23.604]]}, "structure_relaxed_in_r2scan": {"lattice_angstrom": [[-5.035, 0.0, 0.0], [-2.518, -7.121, 0.0], [0.307, 0.539, 37.664]], "species": ["Al", "Al", "Ti", "Ti", "Al", "Al", "Al", "Al", "H", "H", "H", "H", "H", "H", "H", "H", "C", "C", "C", "C", "C", "C", "C", "C", "C", "C", "C", "C", "C", "C", "C", "C", "C", "C", "C", "C", "C", "C", "C", "C", "C", "C", "C", "C", "C", "C", "C", "C", "C", "C", "C", "C", "C", "C", "C", "C", "C", "C", "C", "C", "C", "C", "C", "C", "C", "C", "C", "C", "C", "C", "C", "C", "C", "C", "C", "C", "C", "C", "C", "C", "C", "C", "C", "C", "C", "C", "C", "C", "C", "C", "C", "C", "C", "C", "C", "C", "C", "C", "C", "C", "C", "C", "C", "C", "C", "C", "C", "C", "C", "C", "C", "C", "C", "C", "C", "C", "C", "C", "C", "C", "C", "C", "C", "C", "C", "C", "C", "C", "H", "H", "H", "H", "H", "H", "H", "H", "Al", "Al", "Al", "Al", "Ti", "Ti", "Al", "Al", "Al", "Al", "Al", "Al", "Ti", "Ti", "Al", "Al", "Al", "Al", "Al", "Al", "Ti", "Ti", "Al", "Al", "Al", "Al"], "cartesian_positions_angstrom": [[-6.174, -5.928, -13.223], [-4.915, -2.366, -13.223], [-2.346, -3.396, -12.276], [-3.605, -6.955, -12.275], [-4.724, -4.435, -11.417], [-3.465, -0.879, -11.415], [-1.901, -5.608, -10.706], [-0.649, -2.045, -10.706], [-3.78, -5.916, -7.818], [-5.036, -3.88, -7.818], [-2.518, -0.314, -7.82], [-3.776, -2.352, -7.816], [-5.034, -0.314, -7.818], [-2.52, -3.878, -7.816], [-6.293, -5.918, -7.815], [-1.258, -2.352, -7.811], [-3.778, -5.324, -6.9], [-2.52, -4.47, -6.897], [-6.295, -5.322, -6.896], [-5.036, -4.47, -6.899], [-5.033, -0.906, -6.9], [-2.518, -0.906, -6.902], [-1.258, -1.757, -6.892], [-3.776, -1.761, -6.898], [-2.518, -3.559, -5.666], [-6.295, -6.237, -5.668], [-5.036, -3.559, -5.667], [-3.777, -6.235, -5.669], [-5.035, -7.119, -5.668], [-2.518, -7.12, -5.668], [-3.777, -2.675, -5.668], [-1.259, -2.675, -5.667], [-3.776, -1.782, -4.407], [-6.295, -5.343, -4.407], [-2.518, -0.89, -4.406], [-3.777, -5.343, -4.407], [-2.518, -4.452, -4.405], [-5.037, -4.452, -4.406], [-5.035, -0.89, -4.406], [-1.258, -1.781, -4.406], [-5.036, -3.561, -3.147], [-6.294, -6.231, -3.147], [-2.518, -3.561, -3.147], [-3.777, -6.231, -3.147], [-2.518, 0.0, -3.147], [-3.777, -2.67, -3.147], [0.0, 0.0, -3.147], [-1.259, -2.67, -3.147], [-3.777, -1.78, -1.888], [-5.036, -4.451, -1.888], [-1.259, -1.78, -1.888], [-2.518, -4.451, -1.888], [-3.777, -5.341, -1.888], [-2.518, -0.89, -1.888], [-6.294, -5.341, -1.888], [-5.036, -0.89, -1.888], [-2.518, 0.0, -0.629], [-3.777, -2.67, -0.629], [0.0, 0.0, -0.629], [-1.259, -2.67, -0.629], [-2.518, -3.561, -0.629], [-3.777, -6.231, -0.629], [-5.036, -3.561, -0.629], [-6.294, -6.231, -0.629], [-3.777, -5.341, 0.629], [-2.518, -0.89, 0.629], [-6.294, -5.341, 0.629], [-5.036, -0.89, 0.629], [-1.259, -1.78, 0.629], [-2.518, -4.451, 0.629], [-3.777, -1.78, 0.629], [-5.036, -4.451, 0.629], [-2.518, -3.561, 1.888], [-3.777, -6.231, 1.888], [-5.036, -3.561, 1.888], [-6.294, -6.231, 1.888], [0.0, 0.0, 1.888], [-1.259, -2.67, 1.888], [-2.518, 0.0, 1.888], [-3.777, -2.67, 1.888], [-1.259, -1.78, 3.147], [-2.518, -4.451, 3.147], [-3.777, -1.78, 3.147], [-5.036, -4.451, 3.147], [-6.294, -5.341, 3.147], [-5.036, -0.89, 3.147], [-3.777, -5.341, 3.147], [-2.518, -0.89, 3.147], [-5.035, -7.122, 4.406], [-5.036, -3.56, 4.406], [-3.777, -2.669, 4.407], [-1.26, -2.669, 4.407], [-6.295, -6.23, 4.406], [-2.517, -7.122, 4.406], [-2.518, -3.56, 4.406], [-3.777, -6.23, 4.406], [-5.036, -4.45, 5.665], [-2.518, -0.889, 5.666], [-3.776, -1.78, 5.667], [-1.258, -1.78, 5.667], [-6.294, -5.34, 5.665], [-2.518, -4.45, 5.665], [-3.777, -5.341, 5.665], [-5.035, -0.889, 5.666], [-5.036, -3.561, 6.924], [-3.777, -2.67, 6.925], [-2.518, -3.561, 6.924], [-3.776, -6.229, 6.924], [-6.295, -6.229, 6.925], [-5.035, -7.12, 6.924], [-1.26, -2.669, 6.926], [-5.035, -0.0, 6.925], [-5.035, -4.453, 8.185], [-3.776, -5.337, 8.187], [-6.294, -5.338, 8.188], [-3.777, -1.776, 8.186], [-1.26, -1.776, 8.187], [-2.517, -4.454, 8.186], [-2.518, -0.892, 8.186], [-5.036, -0.893, 8.187], [-5.037, -3.545, 9.418], [-3.778, -2.693, 9.412], [-3.775, -6.25, 9.416], [-6.294, -6.249, 9.418], [-2.518, -3.545, 9.419], [-1.26, -2.69, 9.416], [-5.034, -7.102, 9.416], [-7.552, -7.104, 9.42], [-3.78, -2.097, 10.332], [-5.038, -4.136, 10.337], [-2.517, -0.573, 10.334], [-1.258, -2.098, 10.335], [-3.775, -5.654, 10.335], [-6.294, -5.657, 10.337], [-2.518, -4.139, 10.336], [-5.035, -0.574, 10.338], [-4.431, -6.002, 13.223], [-3.184, -2.438, 13.22], [-5.396, -3.613, 13.93], [-4.135, -0.045, 13.929], [-1.48, -1.092, 14.788], [-2.739, -4.649, 14.791], [-5.206, -5.679, 15.738], [-3.947, -2.118, 15.737], [-2.647, -6.716, 16.576], [-1.388, -3.156, 16.577], [-2.56, -0.654, 17.464], [-3.819, -4.214, 17.464], [-5.022, -1.682, 18.33], [-6.281, -5.243, 18.33], [-3.708, -6.263, 19.218], [-2.449, -2.703, 19.219], [-3.649, -0.192, 20.09], [-4.908, -3.753, 20.09], [-1.071, -1.244, 20.962], [-2.33, -4.804, 20.962], [-3.534, -2.264, 21.849], [-4.793, -5.825, 21.849], [-7.254, -6.853, 22.716], [-5.995, -3.292, 22.716], [-2.132, -0.789, 23.603], [-3.392, -4.35, 23.603]]}}, {"contact_face": "(101)", "contact_strains_percent": [3.5, -3.4], "area_angstrom2": 53.8, "formula": "C192H24Al33Ti9", "electron_barrier_eV": 4.84, "hole_barrier_eV": 0.46, "interface_energy_J_per_m2": 0.94, "k_mesh": [6, 4, 1], "largest_force_eV_per_angstrom": 0.069, "relaxation_settled": true, "thickest_mixed_layer_angstrom": 0.0, "contact_atoms": 42, "contact_atoms_over_3.6_angstrom_from_the_semiconductors": 42, "structure_from_the_learned_potential": {"lattice_angstrom": [[5.035, 0.0, 0.0], [0.0, 10.682, 0.0], [-2.379, 5.102, 37.543]], "species": ["Al", "Al", "Al", "Ti", "Ti", "Ti", "Al", "Al", "Al", "Al", "Al", "Al", "H", "H", "H", "H", "H", "H", "H", "H", "H", "H", "H", "H", "C", "C", "C", "C", "C", "C", "C", "C", "C", "C", "C", "C", "C", "C", "C", "C", "C", "C", "C", "C", "C", "C", "C", "C", "C", "C", "C", "C", "C", "C", "C", "C", "C", "C", "C", "C", "C", "C", "C", "C", "C", "C", "C", "C", "C", "C", "C", "C", "C", "C", "C", "C", "C", "C", "C", "C", "C", "C", "C", "C", "C", "C", "C", "C", "C", "C", "C", "C", "C", "C", "C", "C", "C", "C", "C", "C", "C", "C", "C", "C", "C", "C", "C", "C", "C", "C", "C", "C", "C", "C", "C", "C", "C", "C", "C", "C", "C", "C", "C", "C", "C", "C", "C", "C", "C", "C", "C", "C", "C", "C", "C", "C", "C", "C", "C", "C", "C", "C", "C", "C", "C", "C", "C", "C", "C", "C", "C", "C", "C", "C", "C", "C", "C", "C", "C", "C", "C", "C", "C", "C", "C", "C", "C", "C", "C", "C", "C", "C", "C", "C", "C", "C", "C", "C", "C", "C", "C", "C", "C", "C", "C", "C", "C", "C", "C", "C", "C", "C", "C", "C", "C", "C", "C", "C", "C", "C", "C", "C", "C", "C", "C", "C", "C", "C", "C", "C", "C", "C", "C", "C", "C", "C", "H", "H", "H", "H", "H", "H", "H", "H", "H", "H", "H", "H", "Al", "Al", "Al", "Al", "Al", "Al", "Al", "Al", "Al", "Ti", "Ti", "Ti", "Al", "Al", "Al", "Al", "Al", "Al", "Al", "Al", "Al", "Ti", "Ti", "Ti", "Al", "Al", "Al", "Al", "Al", "Al"], "cartesian_positions_angstrom": [[3.366, 3.104, -15.639], [5.043, 6.666, -15.641], [1.688, 10.226, -15.635], [4.301, 0.583, -14.682], [0.943, 4.146, -14.688], [2.62, 7.703, -14.677], [3.454, 5.222, -13.862], [1.788, 1.673, -13.859], [5.138, 8.795, -13.858], [4.106, 2.799, -13.128], [0.71, 6.364, -13.129], [2.409, 9.924, -13.118], [1.255, 8.317, -10.321], [2.523, 6.812, -10.32], [1.259, 4.76, -10.319], [0.001, 10.366, -10.325], [3.778, 8.318, -10.326], [3.772, 1.197, -10.316], [3.78, 4.765, -10.322], [2.514, 10.376, -10.315], [-0.001, 3.253, -10.311], [1.252, 1.2, -10.329], [5.034, 6.816, -10.314], [2.513, 3.248, -10.321], [1.257, 8.916, -9.407], [2.52, 6.213, -9.405], [1.261, 5.359, -9.403], [0.0, 9.771, -9.408], [3.776, 8.916, -9.41], [2.515, 9.769, -9.402], [-0.002, 2.649, -9.398], [3.774, 1.797, -9.402], [3.78, 5.361, -9.406], [2.514, 2.649, -9.406], [1.256, 1.795, -9.412], [5.038, 6.213, -9.4], [3.778, 8.006, -8.179], [1.259, 4.443, -8.178], [1.26, 8.006, -8.178], [-0.002, 0.002, -8.181], [2.518, 7.123, -8.175], [2.515, 0.004, -8.178], [1.255, 0.887, -8.18], [3.777, 4.446, -8.177], [-0.001, 3.563, -8.174], [3.775, 0.885, -8.174], [5.037, 7.124, -8.172], [2.519, 3.56, -8.178], [3.775, 8.9, -6.921], [1.257, 1.776, -6.917], [3.778, 5.338, -6.918], [-0.002, 9.79, -6.924], [2.518, 6.227, -6.918], [1.261, 5.334, -6.918], [1.257, 8.898, -6.92], [2.515, 9.79, -6.923], [5.039, 6.226, -6.918], [2.516, 2.667, -6.92], [3.776, 1.778, -6.918], [-0.002, 2.668, -6.917], [3.775, 8.009, -5.663], [-0.002, -0.003, -5.664], [2.517, 7.121, -5.662], [1.256, 0.886, -5.66], [5.035, 3.56, -5.66], [3.777, 4.449, -5.66], [5.034, 7.12, -5.664], [2.519, 3.56, -5.663], [2.515, -0.002, -5.665], [1.257, 8.008, -5.662], [3.775, 0.887, -5.661], [1.259, 4.447, -5.659], [0.0, 2.668, -4.404], [2.517, 2.67, -4.404], [-0.002, 9.79, -4.405], [2.518, 6.23, -4.404], [2.516, 9.791, -4.405], [3.776, 1.78, -4.404], [1.258, 8.9, -4.406], [5.035, 6.231, -4.405], [1.259, 1.78, -4.405], [3.775, 8.9, -4.405], [1.258, 5.341, -4.404], [3.777, 5.341, -4.404], [0.0, 7.121, -3.147], [3.777, 4.451, -3.147], [0.0, 0.0, -3.147], [3.777, 8.011, -3.147], [0.0, 3.561, -3.147], [3.777, 0.89, -3.147], [2.518, 7.121, -3.147], [1.259, 4.451, -3.147], [2.518, 0.0, -3.147], [1.259, 8.011, -3.147], [2.518, 3.561, -3.147], [1.259, 0.89, -3.147], [1.259, 8.902, -1.888], [0.0, 6.231, -1.888], [1.259, 1.78, -1.888], [0.0, 9.792, -1.888], [1.259, 5.341, -1.888], [0.0, 2.67, -1.888], [3.777, 8.902, -1.888], [2.518, 6.231, -1.888], [3.777, 1.78, -1.888], [2.518, 9.792, -1.888], [3.777, 5.341, -1.888], [2.518, 2.67, -1.888], [2.518, 0.0, -0.629], [1.259, 8.011, -0.629], [2.518, 3.561, -0.629], [1.259, 0.89, -0.629], [2.518, 7.121, -0.629], [1.259, 4.451, -0.629], [0.0, 0.0, -0.629], [3.777, 8.011, -0.629], [0.0, 3.561, -0.629], [3.777, 0.89, -0.629], [0.0, 7.121, -0.629], [3.777, 4.451, -0.629], [3.777, 1.78, 0.629], [2.518, 9.792, 0.629], [3.777, 5.341, 0.629], [2.518, 2.67, 0.629], [3.777, 8.902, 0.629], [2.518, 6.231, 0.629], [1.259, 1.78, 0.629], [0.0, 9.792, 0.629], [1.259, 5.341, 0.629], [0.0, 2.67, 0.629], [1.259, 8.902, 0.629], [0.0, 6.231, 0.629], [0.0, 3.561, 1.888], [3.777, 0.89, 1.888], [0.0, 7.121, 1.888], [3.777, 4.451, 1.888], [0.0, 0.0, 1.888], [3.777, 8.011, 1.888], [2.518, 3.561, 1.888], [1.259, 0.89, 1.888], [2.518, 7.121, 1.888], [1.259, 4.451, 1.888], [2.518, 0.0, 1.888], [1.259, 8.011, 1.888], [1.259, 5.341, 3.147], [0.0, 2.67, 3.147], [1.259, 8.902, 3.147], [0.0, 6.231, 3.147], [1.259, 1.78, 3.147], [0.0, 9.792, 3.147], [3.777, 5.341, 3.147], [2.518, 2.67, 3.147], [3.777, 8.902, 3.147], [2.518, 6.231, 3.147], [3.777, 1.78, 3.147], [2.518, 9.792, 3.147], [2.518, 3.559, 4.406], [0.002, -0.0, 4.407], [2.521, 7.121, 4.404], [3.778, 4.447, 4.403], [2.519, 0.001, 4.405], [3.779, 0.89, 4.406], [0.003, 7.12, 4.405], [1.26, 0.892, 4.405], [1.262, 4.451, 4.402], [3.78, 8.012, 4.406], [5.04, 3.561, 4.405], [1.261, 8.012, 4.403], [2.521, 2.667, 5.663], [3.774, 5.339, 5.66], [0.006, 2.668, 5.662], [3.782, 1.782, 5.662], [3.775, 8.904, 5.663], [1.257, 5.339, 5.662], [5.034, 6.228, 5.662], [2.516, 6.23, 5.661], [1.263, 1.776, 5.666], [1.257, 8.897, 5.666], [0.0, 9.791, 5.666], [2.514, 9.791, 5.664], [2.518, 3.559, 6.922], [3.775, 4.454, 6.922], [3.773, 8.015, 6.922], [2.516, 7.12, 6.919], [-0.003, 3.558, 6.92], [0.003, 10.682, 6.925], [3.781, 0.895, 6.923], [1.255, 8.007, 6.924], [-0.007, 7.119, 6.919], [1.257, 4.45, 6.922], [1.265, 0.889, 6.926], [2.524, -0.002, 6.922], [3.78, 5.345, 8.182], [2.522, 6.23, 8.179], [1.262, 8.904, 8.18], [3.775, 1.784, 8.186], [3.782, 8.906, 8.183], [2.518, 2.672, 8.184], [0.005, 6.228, 8.18], [-0.001, 2.67, 8.182], [1.26, 1.786, 8.182], [0.005, 9.789, 8.184], [2.521, 9.789, 8.183], [1.265, 5.344, 8.182], [1.26, 7.986, 9.401], [3.777, 4.434, 9.408], [2.522, 7.134, 9.415], [2.516, 3.583, 9.414], [0.001, 7.13, 9.416], [3.781, 7.988, 9.407], [1.256, 4.439, 9.414], [3.773, 0.869, 9.412], [1.258, 0.872, 9.407], [2.514, 0.016, 9.413], [-0.001, 0.016, 9.416], [5.036, 3.579, 9.414], [1.263, 8.581, 10.318], [3.777, 5.024, 10.328], [3.776, 1.465, 10.327], [1.26, 5.035, 10.331], [3.784, 8.585, 10.321], [1.267, 1.468, 10.323], [2.523, 2.988, 10.332], [2.524, 6.539, 10.333], [2.513, 10.103, 10.33], [5.036, 2.984, 10.331], [0.004, 10.102, 10.334], [-0.002, 6.534, 10.333], [2.057, 1.319, 13.361], [3.739, 4.881, 13.365], [0.385, 8.44, 13.365], [4.624, 2.352, 13.982], [2.951, 9.476, 13.983], [1.273, 5.915, 13.986], [2.154, 3.427, 15.009], [0.476, 10.549, 15.008], [3.834, 6.99, 15.008], [4.733, 4.472, 15.891], [3.054, 0.912, 15.892], [1.377, 8.033, 15.893], [0.596, 1.962, 16.702], [2.276, 5.522, 16.702], [3.954, 9.084, 16.702], [3.176, 3.005, 17.601], [4.854, 6.565, 17.601], [1.497, 10.127, 17.602], [0.719, 4.039, 18.467], [2.398, 7.599, 18.467], [4.076, 0.479, 18.467], [3.319, 5.086, 19.351], [-0.038, 8.646, 19.351], [1.64, 1.526, 19.35], [4.235, 2.564, 20.215], [0.878, 6.122, 20.214], [2.556, 9.683, 20.213], [1.764, 3.612, 21.086], [3.445, 7.172, 21.084], [0.086, 0.052, 21.083]]}, "structure_relaxed_in_r2scan": {"lattice_angstrom": [[5.035, 0.0, 0.0], [0.0, 10.682, 0.0], [-2.373, 5.09, 37.541]], "species": ["Al", "Al", "Al", "Ti", "Ti", "Ti", "Al", "Al", "Al", "Al", "Al", "Al", "H", "H", "H", "H", "H", "H", "H", "H", "H", "H", "H", "H", "C", "C", "C", "C", "C", "C", "C", "C", "C", "C", "C", "C", "C", "C", "C", "C", "C", "C", "C", "C", "C", "C", "C", "C", "C", "C", "C", "C", "C", "C", "C", "C", "C", "C", "C", "C", "C", "C", "C", "C", "C", "C", "C", "C", "C", "C", "C", "C", "C", "C", "C", "C", "C", "C", "C", "C", "C", "C", "C", "C", "C", "C", "C", "C", "C", "C", "C", "C", "C", "C", "C", "C", "C", "C", "C", "C", "C", "C", "C", "C", "C", "C", "C", "C", "C", "C", "C", "C", "C", "C", "C", "C", "C", "C", "C", "C", "C", "C", "C", "C", "C", "C", "C", "C", "C", "C", "C", "C", "C", "C", "C", "C", "C", "C", "C", "C", "C", "C", "C", "C", "C", "C", "C", "C", "C", "C", "C", "C", "C", "C", "C", "C", "C", "C", "C", "C", "C", "C", "C", "C", "C", "C", "C", "C", "C", "C", "C", "C", "C", "C", "C", "C", "C", "C", "C", "C", "C", "C", "C", "C", "C", "C", "C", "C", "C", "C", "C", "C", "C", "C", "C", "C", "C", "C", "C", "C", "C", "C", "C", "C", "C", "C", "C", "C", "C", "C", "C", "C", "C", "C", "C", "C", "H", "H", "H", "H", "H", "H", "H", "H", "H", "H", "H", "H", "Al", "Al", "Al", "Al", "Al", "Al", "Al", "Al", "Al", "Ti", "Ti", "Ti", "Al", "Al", "Al", "Al", "Al", "Al", "Al", "Al", "Al", "Ti", "Ti", "Ti", "Al", "Al", "Al", "Al", "Al", "Al"], "cartesian_positions_angstrom": [[3.371, 3.121, -15.656], [5.048, 6.682, -15.659], [1.693, 10.242, -15.655], [4.304, 0.593, -14.7], [0.946, 4.156, -14.703], [2.625, 7.713, -14.695], [3.456, 5.232, -13.856], [1.788, 1.682, -13.854], [5.14, 8.803, -13.854], [4.095, 2.812, -13.148], [0.709, 6.377, -13.148], [2.403, 9.938, -13.144], [1.26, 8.327, -10.332], [2.518, 6.806, -10.334], [1.258, 4.765, -10.332], [0.002, 10.365, -10.334], [3.777, 8.326, -10.333], [3.777, 1.204, -10.332], [3.775, 4.768, -10.333], [2.517, 10.368, -10.331], [0.001, 3.247, -10.332], [1.259, 1.207, -10.332], [5.032, 6.806, -10.332], [2.518, 3.244, -10.332], [1.259, 8.919, -9.414], [2.517, 6.213, -9.416], [1.258, 5.359, -9.414], [0.0, 9.773, -9.415], [3.777, 8.919, -9.415], [2.518, 9.771, -9.412], [0.0, 2.651, -9.414], [3.777, 1.798, -9.414], [3.775, 5.359, -9.415], [2.519, 2.652, -9.413], [1.26, 1.799, -9.414], [5.034, 6.211, -9.413], [3.776, 8.007, -8.184], [1.258, 4.448, -8.184], [1.258, 8.007, -8.184], [0.0, 0.003, -8.184], [2.517, 7.125, -8.185], [2.518, 0.003, -8.184], [1.259, 0.886, -8.184], [3.776, 4.447, -8.184], [-0.0, 3.564, -8.185], [3.777, 0.886, -8.184], [5.035, 7.125, -8.185], [2.517, 3.565, -8.184], [3.777, 8.901, -6.923], [1.259, 1.78, -6.924], [3.776, 5.341, -6.923], [0.0, 9.792, -6.922], [2.518, 6.232, -6.924], [1.258, 5.342, -6.923], [1.259, 8.901, -6.923], [2.518, 9.792, -6.922], [5.034, 6.232, -6.923], [2.518, 2.672, -6.923], [3.777, 1.78, -6.924], [0.0, 2.671, -6.923], [3.777, 8.011, -5.665], [0.001, 0.001, -5.665], [2.518, 7.121, -5.665], [1.26, 0.891, -5.665], [5.036, 3.561, -5.665], [3.776, 4.45, -5.665], [5.036, 7.121, -5.664], [2.517, 3.56, -5.664], [2.518, 0.001, -5.664], [1.259, 8.011, -5.665], [3.777, 0.891, -5.665], [1.259, 4.451, -5.666], [0.0, 2.671, -4.406], [2.518, 2.67, -4.406], [0.0, 9.792, -4.406], [2.518, 6.231, -4.406], [2.518, 9.791, -4.406], [3.777, 1.78, -4.406], [1.259, 8.901, -4.406], [5.035, 6.23, -4.406], [1.259, 1.78, -4.406], [3.777, 8.901, -4.406], [1.259, 5.34, -4.407], [3.776, 5.34, -4.406], [0.0, 7.121, -3.147], [3.777, 4.451, -3.147], [0.0, 0.0, -3.147], [3.777, 8.011, -3.147], [0.0, 3.561, -3.147], [3.777, 0.89, -3.147], [2.518, 7.121, -3.147], [1.259, 4.451, -3.147], [2.518, 0.0, -3.147], [1.259, 8.011, -3.147], [2.518, 3.561, -3.147], [1.259, 0.89, -3.147], [1.259, 8.902, -1.888], [0.0, 6.231, -1.888], [1.259, 1.78, -1.888], [0.0, 9.792, -1.888], [1.259, 5.341, -1.888], [0.0, 2.67, -1.888], [3.777, 8.902, -1.888], [2.518, 6.231, -1.888], [3.777, 1.78, -1.888], [2.518, 9.792, -1.888], [3.777, 5.341, -1.888], [2.518, 2.67, -1.888], [2.518, 0.0, -0.629], [1.259, 8.011, -0.629], [2.518, 3.561, -0.629], [1.259, 0.89, -0.629], [2.518, 7.121, -0.629], [1.259, 4.451, -0.629], [0.0, 0.0, -0.629], [3.777, 8.011, -0.629], [0.0, 3.561, -0.629], [3.777, 0.89, -0.629], [0.0, 7.121, -0.629], [3.777, 4.451, -0.629], [3.777, 1.78, 0.629], [2.518, 9.792, 0.629], [3.777, 5.341, 0.629], [2.518, 2.67, 0.629], [3.777, 8.902, 0.629], [2.518, 6.231, 0.629], [1.259, 1.78, 0.629], [0.0, 9.792, 0.629], [1.259, 5.341, 0.629], [0.0, 2.67, 0.629], [1.259, 8.902, 0.629], [0.0, 6.231, 0.629], [0.0, 3.561, 1.888], [3.777, 0.89, 1.888], [0.0, 7.121, 1.888], [3.777, 4.451, 1.888], [0.0, 0.0, 1.888], [3.777, 8.011, 1.888], [2.518, 3.561, 1.888], [1.259, 0.89, 1.888], [2.518, 7.121, 1.888], [1.259, 4.451, 1.888], [2.518, 0.0, 1.888], [1.259, 8.011, 1.888], [1.259, 5.341, 3.147], [0.0, 2.67, 3.147], [1.259, 8.902, 3.147], [0.0, 6.231, 3.147], [1.259, 1.78, 3.147], [0.0, 9.792, 3.147], [3.777, 5.341, 3.147], [2.518, 2.67, 3.147], [3.777, 8.902, 3.147], [2.518, 6.231, 3.147], [3.777, 1.78, 3.147], [2.518, 9.792, 3.147], [2.518, 3.561, 4.406], [-0.0, -0.001, 4.406], [2.517, 7.12, 4.407], [3.777, 4.451, 4.407], [2.517, -0.001, 4.407], [3.776, 0.89, 4.406], [0.0, 7.121, 4.407], [1.259, 0.89, 4.406], [1.258, 4.451, 4.406], [3.776, 8.011, 4.406], [5.035, 3.56, 4.407], [1.259, 8.012, 4.406], [2.518, 2.671, 5.665], [3.777, 5.34, 5.666], [-0.0, 2.671, 5.666], [3.776, 1.779, 5.666], [3.777, 8.899, 5.666], [1.259, 5.34, 5.666], [5.036, 6.231, 5.666], [2.518, 6.231, 5.666], [1.259, 1.781, 5.664], [1.259, 8.902, 5.665], [-0.001, 9.792, 5.665], [2.519, 9.791, 5.666], [2.518, 3.559, 6.924], [3.777, 4.45, 6.924], [3.777, 8.011, 6.925], [2.518, 7.12, 6.925], [0.001, 3.559, 6.925], [0.0, 10.681, 6.924], [3.777, 0.89, 6.924], [1.259, 8.012, 6.923], [0.001, 7.12, 6.924], [1.259, 4.451, 6.925], [1.259, 0.891, 6.923], [2.517, -0.001, 6.924], [3.777, 5.344, 8.185], [2.518, 6.228, 8.187], [1.259, 8.904, 8.186], [3.777, 1.783, 8.186], [3.777, 8.904, 8.187], [2.517, 2.666, 8.186], [-0.0, 6.228, 8.186], [-0.0, 2.667, 8.186], [1.258, 1.783, 8.185], [-0.0, 9.788, 8.185], [2.518, 9.787, 8.185], [1.259, 5.344, 8.186], [1.259, 7.993, 9.416], [3.777, 4.432, 9.415], [2.518, 7.14, 9.418], [2.518, 3.579, 9.416], [0.001, 7.14, 9.415], [3.777, 7.993, 9.418], [1.259, 4.433, 9.417], [3.776, 0.871, 9.416], [1.259, 0.871, 9.415], [2.517, 0.017, 9.415], [0.0, 0.018, 9.416], [5.036, 3.579, 9.417], [1.259, 8.586, 10.335], [3.777, 5.026, 10.334], [3.776, 1.463, 10.334], [1.26, 5.023, 10.335], [3.777, 8.584, 10.336], [1.258, 1.464, 10.334], [2.519, 2.988, 10.334], [2.517, 6.549, 10.336], [2.517, 10.108, 10.334], [5.034, 2.988, 10.335], [-0.0, 10.11, 10.335], [0.001, 6.549, 10.334], [2.035, 1.326, 13.334], [3.715, 4.886, 13.336], [0.36, 8.448, 13.336], [4.639, 2.338, 13.958], [2.964, 9.462, 13.959], [1.285, 5.9, 13.96], [2.158, 3.43, 14.987], [0.48, 10.553, 14.988], [3.837, 6.992, 14.987], [4.735, 4.474, 15.862], [3.056, 0.914, 15.863], [1.378, 8.036, 15.863], [0.588, 1.964, 16.664], [2.267, 5.525, 16.664], [3.945, 9.086, 16.664], [3.176, 3.01, 17.571], [4.854, 6.57, 17.57], [1.497, 10.131, 17.571], [0.723, 4.044, 18.447], [2.402, 7.604, 18.446], [4.08, 0.483, 18.447], [3.319, 5.093, 19.318], [-0.038, 8.653, 19.318], [1.641, 1.532, 19.318], [4.239, 2.567, 20.189], [0.882, 6.127, 20.188], [2.56, 9.687, 20.188], [1.767, 3.616, 21.064], [3.447, 7.176, 21.062], [0.089, 0.056, 21.062]]}}], "notes_on_the_results": {"notes": ["at hole barriers under 0.59 eV the Fermi level is inside r²SCAN's own valence band, whose holes may hold the barrier up", "the search could add or remove atoms at the chemical potentials given, as if from a reservoir, and the interface energy includes what that gained; had the two crystals been their only source, with pure elements left over, the same cells would give 0.97 J/m², or less if those elements reacted in turn"]}, "run_times": ["structure search with the learned potential PET-MAD, 3 runs (162 to 264 atoms): 1,223 to 1,876 s each on 16 vCPUs (AMD EPYC).", "r²SCAN relaxation in our DFT code, 3 runs (162 to 264 atoms): 266 to 712 s each on 16 vCPUs (AMD EPYC).", "r²SCAN single point in our DFT code, 3 runs (162 to 264 atoms): 278 to 1,115 s each on 16 vCPUs (AMD EPYC, Intel Xeon)."]}